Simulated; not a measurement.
{"formula": "Ca3N2", "space_group": "Ia-3", "property": "pair of antisites", "of": {"defect": "Ca and N on each other's sites", "charge": 0}, "method": {"name": "r²SCAN supercell, relaxed in a fixed cell", "program": "dft", "known_error": "It wasn't checked against measurement; in our tests larger cells changed it by up to 0.52 eV, and may change it by more where the two atoms aren't neighbours or leave their sites."}, "notes": ["DFT relaxed at least one pair, and any others may have been relaxed only by a learned potential (PET-OMat).", "Only the neutral defect was calculated, though in a crystal with a gap a charged one may cost less.", "The remaining notes are on the crystal's structure and ground state.", "The gap in r²SCAN is typically 20 to 30% too narrow, by our tests."], "structure": {"cell": {"a": 11.402}, "sites": [["Ca", "48e", 0.096, 0.1396, 0.6326], ["N", "8a", 0, 0, 0], ["N", "24d", 0.2893, 0, 0.25]], "relaxed_in": "r²SCAN", "starting_structure": "a calculated one from the Materials Project"}, "values": {"energy_to_exchange_two_nearby_atoms_eV": null}, "ground_state": {"method": "r²SCAN", "program": "dft", "energy_above_hull_meV_per_atom": 0, "magnetic_order": "none"}, "notes_on_the_results": {"notes": ["Its energy isn't settled. No pair that was calculated stays exchanged: on relaxing, an atom goes back to its own site, or to another site of its element, or a like atom takes the site that it left."]}, "run_times": {"this_property": ["The learned potential PET-OMat, relaxations of a supercell with an antisite pair, 2 runs (80 atoms): 63 s (3 defect positions) and 1.7 min (7 defect positions) on 16 vCPUs (AMD EPYC).", "r²SCAN relaxation in a fixed cell, 12 runs (80 atoms, 4 k-points): from 25 s (4 steps) to 2.0 min (28 steps) on 16 vCPUs (AMD EPYC), summing to 17 min.", "r²SCAN single point, 25 runs: from 9 s (40 atoms, 54 k-points) to 2.3 min (80 atoms, 4 k-points, spin-polarised) on 16 vCPUs, summing to 21 min.", "r²SCAN single point (40 atoms, 2×2×2 k-mesh): 13 s on 4 vCPUs (AMD EPYC).", "Together these used 11 vCPU-hours.", "Its runs, timed or not, include those on the perfect crystal."]}}